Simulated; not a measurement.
{"formula": "PdPt7Bi2Sb2", "space_group": "I4/mmm", "property": "Bader charges", "method": {"name": "r²SCAN, with Bader's analysis of the density", "program": "our DFT code", "known_error": "In our tests on over 100 crystals, our DFT code's and VASP's mean charges of an element differed by 0.01 e in the median, and by about 0.3 e at most, in perchlorates, where our DFT code's match a calculation with all the electrons."}, "notes": ["Sites are numbered by element in the order of the structure's list, and are given only where an element's atoms differ by 0.05 e or more.", "A Bader charge is not an oxidation state: in a salt it's usually smaller, and in an alloy it also counts how the atoms share the space.", "Our own script averages the atoms' charges, and gives any maximum of the density on a bond between two like atoms of a non-metal or metalloid to those atoms.", "Electrons between the atoms, as in an electride, count as an atom's unless the density has a maximum there.", "The values leave out spin–orbit coupling."], "values": {"mean_charges_e": {"Pd": 0.18, "Pt": -0.46, "Bi": 0.68, "Sb": 0.82}, "charges_of_unlike_sites_e": {"Pt1": -0.2, "Pt2": -0.82, "Pt3": -0.34}, "mean_basin_volumes_Å3": {"Pd": 14.1, "Pt": 20.2, "Bi": 24.2, "Sb": 23.3}}, "structure": {"cell": {"a": 3.969, "c": 31.775}, "sites": [["Pd", "2a", 0, 0, 0], ["Pt", "2b", 0, 0, 0.5], ["Pt", "4e", 0, 0, 0.301], ["Pt", "8g", 0, 0.5, 0.0634], ["Bi", "4e", 0, 0, 0.2133], ["Sb", "4e", 0, 0, 0.3829]], "relaxed_in": "r²SCAN", "starting_structure": "a calculated one from the Alexandria database"}, "ground_state": {"method": "r²SCAN", "program": "our DFT code", "energy_above_hull_meV_per_atom": 38, "magnetic_order": "none"}, "run_times": {"this_property": ["Our DFT code, r²SCAN single point with Bader charges (12 atoms, 400 k-points): 31 s on 4 vCPUs (AMD EPYC)."]}}